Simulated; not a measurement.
{"material": "amorphous WO₃", "defect": "interstitial O", "method": "These results are calculated by density functional theory, in the hybrid HSE06 unless a key names another functional. The film is modelled by 6 periodic cells, with no surface, which were chosen from 7 for a low energy and a wide gap. First the learned potential PET-MAD-S 1.6 quenched them from the melt at about 70 K/ps, with springs to keep hot anions from pairing. r²SCAN then aged each by keeping whichever of over 100 local disturbances lowered it, and r²SCAN+rVV10 relaxed it to zero stress. Plain r²SCAN then relaxed its atoms once more. Each site is a random hollow of a cell. The film only relaxes about the defect, and isn't melted or annealed with it. The search can move the defect by a bond or more, and to another place at each charge. Our plane-wave PAW DFT code relaxed each charge at fixed volume and spin, first in r²SCAN (500 eV) from distorted starts and from the neighbouring charges' structures, and then in HSE06 (450 eV) from the best of those, at Γ. Spin–orbit coupling and zero-point motion are left out. Charged cells have Kumagai and Oba's correction, and vertical levels that of Gake et al., both in our own code, with the film's dielectric constants from perturbation theory in r²SCAN, at Γ in one to three of its cells.", "known_error": "In our tests, mostly on vacancies, H and main-group guests in oxides and nitrides, a site's thermodynamic level in HSE06 moved by 0.05 eV in VASP at the same structures (root mean square), by 0.2 in a cell four times as large, and by 0.2 with 60% more starts, which moved a mean of six sites by 0.1. Most hardly moved, and a few by 1 eV or more. Those starts moved HSE06's vertical levels by 0.4 eV, and formation energies in both HSE06 and r²SCAN by 0.2, apart from two sites in Si₃N₄. Where we compared them, HSE06's gaps of such cells lay from about 1.5 eV under measured ones (SiO₂ and AlN) to about 1 over (Nb₂O₅), so whether a level near an edge is in a real film's gap isn't settled.", "check_against_measurements": "In HSE06, eleven vertical levels in amorphous oxides were 0.9 eV from measured absorption, photoemission and detrapping energies (root mean square), which misses our bar of 0.6, though an absorption also has the attraction that these leave out. The error in a change was 1.2 eV, against 2.1 for predicting none. HSE06's thermodynamic levels in two silicate glasses failed against redox potentials in melts: under 80% of pairs were in order, and changes were worse than predicting none. A melt compensates each charge and these cells don't, and the errors follow the defect's charge, by about 1 eV for each unit.", "definitions": "A level is the Fermi level at which two relaxed charges are equal in energy, whatever barrier lies between them. A vertical level keeps the atoms of its first charge, and has no attraction between electron and hole. Each method's edges are its own highest filled and lowest empty levels of the same cell with nothing added. They can be tail states, and they and the film's own traps can lie on the miscoordinated atoms that a fast quench leaves. U is the level at which a charge gains an electron less that at which it loses one. It is given only at sites where every carrier is on or beside the defect, so its mean needn't be the difference of the mean levels. A carrier counts as spread if under about half of it lies in a sphere of 15 atoms' volume. So small a cell can't hold a shallow, hydrogen-like state. A state with no unpaired electron is spin-restricted. Each method has its own state of each charge, which is the lowest that it found, except that one with a spread carrier has to be 0.7 eV lower to count, and one with a carrier trapped elsewhere 0.5 eV. Charges that weren't tried can be lower, as the film itself can trap further carriers. A bond is any contact within 0.45 Å of the covalent radii's sum that no third atom bridges at over 80°. Formation energies have the Fermi level at the method's own valence edge, and exchange atoms with O₂ molecules. They leave out what the glass itself gained, where undoing the defect shows a gain. An atom's spin or share is that in its Voronoi cell.", "charges_tried": ["+1", "0", "−1", "−2"], "site": "5 of 6", "place_angstrom": [10.86, 0.71, 4.84], "the_host_cells_atoms_by_number_of_bonds_in_r2scan": {"O": {"1": 19, "2": 59, "3": 2, "4": 1}, "W": {"4": 2, "5": 11, "6": 14}}, "structure_before_relaxing_made_from_the_r2scan_host": {"lattice_angstrom": [[13.374, -1.443, -0.63], [-1.447, 11.248, -0.849], [-0.595, -0.816, 14.211]], "positions_angstrom": {"O1": [7.93, -0.95, 10.58], "O2": [1.66, 8.28, 4.82], "O3": [2.89, 4.2, 7.18], "O4": [11.06, 7.32, 10.98], "O5": [3.67, 4.47, -1.03], "O6": [5.8, 1.0, 13.65], "O7": [8.21, 0.71, 8.37], "O8": [-0.3, 8.32, -0.33], "O9": [2.09, 5.77, 5.51], "O10": [-0.54, 13.14, 4.36], "O11": [12.19, 4.43, -0.32], "O12": [3.42, 1.21, 6.12], "O13": [3.46, 5.69, 9.43], "O14": [5.84, 3.75, 13.63], "O15": [7.84, 7.04, 8.69], "O16": [6.9, 5.35, 4.56], "O17": [5.08, 8.54, 5.08], "O18": [1.64, 6.69, -0.65], "O19": [-0.4, 6.8, 5.9], "O20": [3.27, 6.13, 12.15], "O21": [5.88, 5.68, 10.24], "O22": [7.92, 1.1, 1.67], "O23": [0.51, 3.39, 12.7], "O24": [0.62, 9.84, 10.34], "O25": [-3.66, 6.85, 10.05], "O26": [6.2, 7.37, 2.68], "O27": [7.21, 4.53, 8.21], "O28": [2.78, 0.08, 9.19], "O29": [3.03, 1.44, 2.77], "O30": [1.18, 8.39, 12.4], "O31": [1.45, 4.8, 10.67], "O32": [3.33, 8.43, 0.15], "O33": [3.04, 2.9, 9.39], "O34": [4.44, 5.93, 4.45], "O35": [-1.07, 6.34, 11.54], "O36": [5.82, 9.74, 0.2], "O37": [1.35, 10.52, 0.43], "O38": [5.23, 7.59, 11.85], "O39": [3.17, 3.33, 4.43], "O40": [10.3, -0.29, 13.79], "O41": [6.89, 9.04, 7.17], "O42": [3.28, 7.71, 6.97], "O43": [6.28, 10.46, 12.46], "O44": [9.88, 5.69, 12.91], "O45": [1.31, 8.28, 1.88], "O46": [0.8, 8.83, 7.28], "O47": [7.24, 1.49, 10.84], "O48": [0.71, 10.76, 3.5], "O49": [3.08, -0.27, 13.44], "O50": [-1.12, 8.32, 9.1], "O51": [8.71, 9.03, 11.07], "O52": [9.65, 8.48, 6.99], "O53": [9.69, 0.83, 11.44], "O54": [10.35, 3.34, 11.51], "O55": [5.14, 7.86, 8.94], "O56": [5.92, 6.74, 6.68], "O57": [3.69, 9.47, 12.51], "O58": [5.3, 1.23, 9.15], "O59": [9.88, 8.29, 13.41], "O60": [4.44, -0.23, 11.14], "O61": [8.25, 2.56, 13.21], "O62": [5.25, 0.45, 1.33], "O63": [0.55, 3.44, 8.47], "O64": [4.39, 2.77, 0.71], "O65": [1.24, 6.07, 7.99], "O66": [1.91, 1.93, 0.27], "O67": [0.2, -0.36, 9.06], "O68": [4.63, 2.32, 11.52], "O69": [2.16, 1.4, 11.48], "O70": [-0.5, 0.79, 12.27], "O71": [8.54, 5.88, 6.47], "O72": [5.73, 7.0, 0.08], "O73": [8.07, 6.54, 11.33], "O74": [2.95, 8.22, 10.38], "O75": [3.34, 9.81, 3.1], "O76": [7.71, 7.84, 4.97], "O77": [8.01, 3.16, 5.9], "O78": [7.95, 3.98, 10.74], "O79": [5.28, 4.11, 6.17], "O80": [11.86, 4.17, 8.28], "O81": [4.6, 10.06, 7.61], "W82": [3.67, 4.66, 5.5], "W83": [8.65, 2.47, 11.57], "W84": [4.74, 2.51, 13.33], "W85": [8.14, 7.74, 6.88], "W86": [-2.12, 6.05, 13.2], "W87": [4.94, 8.34, 6.91], "W88": [11.49, 5.44, 9.33], "W89": [2.47, 1.43, 4.72], "W90": [1.18, 7.13, 6.41], "W91": [7.0, 0.33, 0.49], "W92": [0.9, 1.63, 12.73], "W93": [4.37, 6.98, 10.23], "W94": [9.6, 7.51, 11.92], "W95": [9.35, -0.67, 12.45], "W96": [2.31, 9.73, 11.35], "W97": [3.53, 1.15, 1.07], "W98": [1.75, 9.27, 3.33], "W99": [6.15, 7.06, 4.34], "W100": [7.21, 4.58, 6.31], "W101": [3.75, 1.37, 10.01], "W102": [1.88, 4.44, 8.73], "W103": [7.6, 5.56, 9.77], "W104": [1.95, 4.88, 12.42], "W105": [5.0, 8.32, -0.67], "W106": [-0.01, 9.82, 8.62], "W107": [1.42, 8.78, -0.11], "W108": [7.07, 0.12, 9.47], "O109": [10.86, 0.71, 4.84]}}, "gap_in_hse06_ev": 3.59, "gap_in_r2scan_ev": 2.62, "levels": [{"charges": "+1/0", "above_valence_edge_in_hse06_ev": 1.71, "below_conduction_edge_in_hse06_ev": 1.88, "above_valence_edge_in_r2scan_ev": 1.02}, {"charges": "0/−1", "above_valence_edge_in_hse06_ev": 3.11, "below_conduction_edge_in_hse06_ev": 0.48, "above_valence_edge_in_r2scan_ev": 2.08}, {"charges": "−1/−2", "above_valence_edge_in_hse06_ev": 1.88, "below_conduction_edge_in_hse06_ev": 1.71, "above_valence_edge_in_r2scan_ev": 1.09}, {"charges": "0/−2", "above_valence_edge_in_hse06_ev": 2.49, "below_conduction_edge_in_hse06_ev": 1.1, "above_valence_edge_in_r2scan_ev": 1.58}], "vertical_levels": [{"from_charge": "+1", "to_charge": "0", "above_valence_edge_in_hse06_ev": 3.53, "below_conduction_edge_in_hse06_ev": 0.06}, {"from_charge": "−1", "to_charge": "−2", "above_valence_edge_in_hse06_ev": 3.74, "below_conduction_edge_in_hse06_ev": -0.15, "notes_on_hse06": ["Here it lies within the conduction band."]}, {"from_charge": "−2", "to_charge": "−1", "above_valence_edge_in_hse06_ev": 0.48, "below_conduction_edge_in_hse06_ev": 3.11}], "u_by_charge_in_hse06_ev": {"0": 1.4, "−1": -1.23}, "states_in_hse06": [{"charge": "+1", "unpaired_electrons": 1, "carriers": "on or beside the defect", "lowest_of_the_charges_tried_at_fermi_levels": "below 1.71 eV", "formation_energy_in_hse06_ev": -0.99, "formation_energy_in_r2scan_ev": -0.42, "correction_included_in_hse06_ev": 0.09, "bonds_of_the_added_O": "O at 1.28, W at 2.10 Å", "O_atoms_that_moved_over_1.2_angstrom_and_may_have_moved_the_defect": 1, "new_bonds_between_anions": ["O63–O109 at 1.28 Å"], "atoms_with_most_spin": [{"atom": "O109", "spin": 0.55}, {"atom": "O63", "spin": 0.49, "from_the_added_atom_angstrom": 1.3, "bonds": "O at 1.28, W at 2.04 Å"}], "unpaired_electrons_tried_in_either_method": [1, 3], "starts": {"HSE06": 1, "r²SCAN": 29}, "largest_force_ev_per_angstrom": 0.045, "relaxed_positions_of_atoms_that_moved_over_0.15_angstrom": {"O3": [3.25, 4.34, 7.28], "O10": [-0.59, 13.16, 4.21], "O12": [3.23, 1.18, 6.2], "O19": [-0.29, 6.62, 5.88], "O52": [9.61, 8.62, 7.05], "O63": [0.39, 3.49, 8.86], "O67": [0.25, -0.48, 8.94], "O77": [8.31, 3.26, 5.87], "O79": [5.51, 4.02, 6.05], "W82": [3.88, 4.6, 5.53], "W90": [1.27, 7.05, 6.3], "W100": [7.41, 4.61, 6.27], "W102": [2.13, 4.55, 8.79], "O109": [14.25, 1.82, 7.08]}}, {"charge": "0", "unpaired_electrons": 0, "carriers": "on or beside the defect", "lowest_of_the_charges_tried_at_fermi_levels": "above 1.71 eV and below 2.49 eV", "formation_energy_in_hse06_ev": 0.72, "formation_energy_in_r2scan_ev": 0.6, "bonds_of_the_added_O": "O at 1.43, W at 1.88 Å", "O_atoms_that_moved_over_1.2_angstrom_and_may_have_moved_the_defect": 1, "new_bonds_between_anions": ["O10–O109 at 1.42 Å"], "other_minima": [{"uncorrected_energy_over_this_in_hse06_ev": 1.03, "unpaired_electrons": 0}], "unpaired_electrons_tried_in_either_method": [0, 2], "starts": {"HSE06": 2, "r²SCAN": 39}, "largest_force_ev_per_angstrom": 0.023, "relaxed_positions_of_atoms_that_moved_over_0.15_angstrom": {"O4": [11.06, 7.48, 11.15], "O10": [-1.01, 12.43, 4.16], "O12": [3.24, 1.15, 5.9], "O51": [8.67, 9.08, 11.2], "O52": [9.64, 8.51, 6.83], "O59": [9.79, 8.29, 13.55], "O61": [8.17, 2.66, 13.13], "W89": [2.25, 1.44, 4.57], "O109": [14.2, 1.11, 4.42]}}, {"charge": "−1", "unpaired_electrons": 1, "carriers": "on or beside the defect", "formation_energy_in_hse06_ev": 3.83, "formation_energy_in_r2scan_ev": 2.68, "correction_included_in_hse06_ev": 0.04, "bonds_of_the_added_O": "W at 1.71 Å", "O_atoms_that_moved_over_1.2_angstrom_and_may_have_moved_the_defect": 4, "atoms_with_most_spin": [{"atom": "O12", "spin": 0.86, "from_the_added_atom_angstrom": 2.6, "bonds": "W at 1.85 Å"}, {"atom": "O109", "spin": 0.23}, {"atom": "W89", "spin": -0.11, "from_the_added_atom_angstrom": 1.7, "bonds": "O at 1.71, O at 1.74, O at 1.85, O at 1.94, O at 2.19 Å"}], "unpaired_electrons_tried_in_either_method": [1], "starts": {"HSE06": 2, "r²SCAN": 32}, "largest_force_ev_per_angstrom": 0.024, "relaxed_positions_of_atoms_that_moved_over_0.15_angstrom": {"O4": [11.0, 7.51, 11.24], "O7": [8.28, 0.7, 8.5], "O9": [2.25, 5.76, 5.45], "O10": [0.09, 10.28, 3.4], "O12": [3.05, 0.84, 6.02], "O16": [7.11, 5.39, 4.61], "O17": [5.28, 8.59, 5.1], "O19": [-0.28, 6.67, 5.82], "O22": [7.71, 1.1, 1.84], "O26": [6.52, 7.35, 2.71], "O29": [2.72, 1.33, 2.64], "O34": [4.66, 5.96, 4.45], "O37": [1.19, 10.52, 0.28], "O39": [3.46, 3.42, 4.36], "O40": [10.23, -0.24, 14.01], "O43": [6.2, 10.55, 12.62], "O48": [2.62, 10.72, 3.3], "O51": [8.58, 9.03, 11.34], "O53": [9.62, 0.82, 11.63], "O59": [9.71, 8.19, 13.68], "O62": [5.08, 0.46, 1.35], "O64": [4.22, 2.78, 0.7], "O66": [1.77, 1.93, 0.11], "O67": [0.25, -0.46, 8.92], "O70": [-0.64, 0.88, 12.11], "O75": [3.69, 8.26, 2.97], "O76": [7.84, 7.87, 5.05], "O77": [8.19, 3.2, 5.97], "O79": [5.47, 4.11, 6.17], "W82": [3.85, 4.65, 5.45], "W89": [2.21, 0.62, 4.38], "W90": [1.27, 7.08, 6.29], "W91": [6.85, 0.35, 0.61], "W92": [0.78, 1.67, 12.59], "W94": [9.53, 7.5, 12.13], "W95": [9.29, -0.63, 12.68], "W97": [3.37, 1.16, 0.95], "W98": [2.2, 8.99, 3.24], "W99": [6.31, 7.06, 4.35], "O109": [14.3, 0.21, 4.21]}}, {"charge": "−2", "unpaired_electrons": 0, "lowest_of_the_charges_tried_at_fermi_levels": "above 2.49 eV", "formation_energy_in_hse06_ev": 5.71, "formation_energy_in_r2scan_ev": 3.77, "correction_included_in_hse06_ev": 0.24, "bonds_of_the_added_O": "W at 1.70 Å", "O_atoms_that_moved_over_1.2_angstrom_and_may_have_moved_the_defect": 4, "other_minima": [{"uncorrected_energy_over_this_in_hse06_ev": 0.06, "unpaired_electrons": 0}], "unpaired_electrons_tried_in_either_method": [0, 2], "starts": {"HSE06": 3, "r²SCAN": 26}, "largest_force_ev_per_angstrom": 0.034, "relaxed_positions_of_atoms_that_moved_over_0.15_angstrom": {"O3": [3.01, 4.13, 7.14], "O4": [10.98, 7.52, 11.24], "O6": [5.72, 1.03, 13.78], "O7": [8.27, 0.71, 8.52], "O10": [0.18, 9.94, 3.45], "O12": [2.5, 0.94, 5.89], "O14": [5.68, 3.75, 13.67], "O16": [7.08, 5.43, 4.58], "O17": [5.24, 8.62, 5.11], "O18": [1.59, 6.7, -0.79], "O22": [7.72, 1.08, 1.85], "O26": [6.47, 7.42, 2.71], "O29": [2.78, 1.33, 2.71], "O34": [4.64, 6.0, 4.46], "O37": [1.21, 10.53, 0.28], "O39": [3.43, 3.5, 4.31], "O40": [10.24, -0.24, 13.99], "O43": [6.21, 10.55, 12.63], "O45": [1.27, 8.3, 1.67], "O48": [2.61, 10.63, 3.17], "O51": [8.56, 9.03, 11.32], "O53": [9.61, 0.83, 11.63], "O59": [9.64, 8.17, 13.67], "O61": [8.18, 2.71, 13.22], "O62": [5.1, 0.44, 1.37], "O64": [4.24, 2.76, 0.75], "O66": [1.8, 1.9, 0.16], "O70": [-0.61, 0.85, 12.16], "O75": [3.55, 8.13, 2.96], "O77": [8.16, 3.22, 5.9], "O79": [5.46, 4.12, 6.14], "W82": [3.81, 4.68, 5.43], "W89": [1.95, 0.47, 4.34], "W91": [6.85, 0.33, 0.63], "W94": [9.49, 7.5, 12.11], "W95": [9.28, -0.64, 12.67], "W97": [3.37, 1.16, 1.04], "W98": [2.09, 8.97, 3.24], "W102": [1.99, 4.42, 8.62], "O109": [13.79, -0.25, 3.53]}}]}